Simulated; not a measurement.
{"formula": "C10H12CdN4O4", "space_group": "P-1", "property": "surface energy and band edges", "of": {"face": "(0 1 -1)", "terminations": ["H, with H (out of CONH) at 0.40 Å, C at 0.76 Å, H at 0.92 Å, CO (out of C3O) at 2.04 Å, O (out of CONH) at 2.93 Å, H at 3.82 Å, Cd at 3.94 Å and N at 4.47 Å beneath it as cut", "H, with N at 0.65 Å, H at 0.85 Å, H at 0.95 Å, CNH (out of CONH) at 1.19 Å, C at 1.61 Å, H at 1.77 Å, 2 C (out of C3O) at 2.01 Å, 2 H at 2.46 Å, C3O at 2.91 Å, CON (out of CONH) at 3.78 Å, H at 3.97 Å and N at 4.27 Å beneath it as cut"]}, "method": {"name": "r²SCAN+rVV10 on a slab, with HSE06 for the band edges that are marked so", "program": "dft", "known_error": "In our tests on ten faces, ionisation energies were on average 0.4 eV off in HSE06 and 0.8 in r²SCAN, and up to 1.1 and 1.7 too low (MgO), and seven faces' affinities 0.3 and 0.4 eV off on average, and up to 0.9 and 1.2; the surface energy is untested."}, "notes": ["Layers, chains or molecules can stay where the learned potential left them, with forces under the limit, so the outer atoms' moves are unsure.", "The cut isn't flat, but goes round some atoms.", "The slab's two sides differ, so its energy and stress are their means, and any pair of numbers is in the order of the terminations.", "The slab is bare and stoichiometric. A learned potential (PET-OMat) chose its cut and starting positions, from which r²SCAN+rVV10 relaxed it, with its middle held. A reconstruction may have been missed.", "The remaining notes are on the crystal's structure and ground state.", "The gap in r²SCAN+rVV10 is typically 20 to 30% too narrow, by our tests."], "caution": "Some of these results are doubtful; see the notes after them.", "structure": {"cell": {"a": 5.011, "b": 6.731, "c": 10.36, "alpha": 74.21, "beta": 84.81, "gamma": 68.72}, "sites": [["Cd", "1a", 0, 0, 0], ["C", "2i", 0.0427, 0.0159, 0.4304], ["C", "2i", 0.0324, 0.0615, 0.669], ["C", "2i", 0.2157, 0.133, 0.3636], ["C", "2i", 0.3647, 0.319, 0.9058], ["C", "2i", 0.456, 0.4723, 0.7907], ["O", "2i", 0.133, 0.2934, 0.8931], ["O", "2i", 0.4786, 0.7725, 0.9891], ["N", "2i", 0.0842, 0.0047, 0.2141], ["N", "2i", 0.2334, 0.1225, 0.2355], ["H", "2i", 0.1632, 0.1607, 0.6626], ["H", "2i", 0.3289, 0.6403, 0.7959], ["H", "2i", 0.3246, 0.2211, 0.3983], ["H", "2i", 0.3483, 0.1813, 0.1542], ["H", "2i", 0.3183, 0.5534, 0.2013], ["H", "2i", 0.5922, 0.5469, 0.3049]], "relaxed_in": "r²SCAN+rVV10", "starting_structure": "a measured one from the Crystallography Open Database", "slab": {"atoms": 155, "thickness_A": 23.4, "surface_cell": {"a": 5.01, "b": 13.48, "gamma": 83.1}}}, "values": {"mean_surface_energy_J_per_m2": null, "ionisation_energy_eV": [5.9, 5.41], "electron_affinity_eV": [1.78, 1.29], "ionisation_energy_hse06_eV": [6.31, 5.82], "electron_affinity_hse06_eV": [1.37, 0.89], "mean_tensile_surface_stress_averaged_over_directions_N_per_m": 0.1, "outer_atoms_move_out_from_slab_middle_A": [{"H": -0.68}, {"H": -1.95}]}, "ground_state": {"method": "r²SCAN+rVV10", "program": "dft", "energy_above_hull_meV_per_atom": 179, "magnetic_order": "none"}, "notes_on_the_results": {"notes": ["Relaxed in a learned potential, the crystal would itself distort in this face's cell. That may have lowered the surface energy by up to 0.03 J/m², so it isn't given as a value. The slab's free planes may have distorted too, so its other values are less sure.", "Relaxing moves H atoms by up to 2.4 Å, so the values are of a face that has rearranged, and may no longer end as it was cut.", "The cut breaks 1.5 Cd–N (2.31 Å) bonds per nm², besides 1.5 H···O (1.66 Å) hydrogen bonds, for the two new faces together.", "The remaining notes are on the crystal's structure and ground state.", "Its volume ends 7% smaller and its cell's b ends 7% shorter than in the measured structure from which it began. The calculation leaves out thermal and zero-point expansion."]}, "run_times": {"this_property": ["The learned potential PET-OMat, first guess at the structure, which DFT may not use (31 atoms): 24 s on 4 vCPUs (AMD EPYC).", "The learned potential PET-OMat, screening and relaxations of candidate slabs, 4 runs: from 6.8 min (at most 128 atoms, 1 face) to 22 min (at most 128 atoms, 13 faces) on 16 vCPUs, summing to 43 min.", "r²SCAN+rVV10 relaxation in a fixed cell, 6 runs (cell with vacuum): from 35 s (93 atoms, 8 k-points, 6 steps) to 5.7 min (155 atoms, 8 k-points, 26 steps) on 16 vCPUs, summing to 15 min.", "r²SCAN+rVV10 single point, 14 runs: from 6 s (31 atoms, 36 k-points) to 52 s (155 atoms, 6 k-points, cell with vacuum) on 16 vCPUs (AMD EPYC), summing to 5.8 min.", "r²SCAN+rVV10 single point with band energies, 4 runs: from 6 s (31 atoms, 24 k-points, bands at 1 k-point) to 2.7 min (155 atoms, 8 k-points, bands at 22 k-points, cell with vacuum) on 16 vCPUs, summing to 5.6 min.", "HSE06 single point with band energies (31 atoms, 24 k-points, bands at 1 k-point): 20 s on 16 vCPUs (AMD EPYC).", "HSE06 single point, 3 runs (cell with vacuum): from 56 s (62 atoms, 6 k-points) to 63 s (93 atoms, 3 k-points) on 16 vCPUs (AMD EPYC), summing to 3.0 min.", "Together these used 20 vCPU-hours.", "These runs were for 3 cuts of its faces together."]}}